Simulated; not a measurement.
{"formula": "KCl", "space_group": "Fm-3m", "property": "the optical frequencies, with the atoms that move in each", "method": {"name": "lattice dynamics at Γ, starting from the crystal as relaxed in HSE06", "program": "our DFT code", "run_in": "HSE06", "as_run": ["Our DFT code calculated the vibrations at Γ by perturbation theory in HSE06, for the relaxed crystal."], "in_general": "The harmonic frequencies at the zone centre of the primitive cell are calculated in the ground state's own method and magnetic order, for a metal or an insulator. They leave out the longitudinal shift, anharmonicity and the rest of the zone, so they can't show that a crystal is stable. Against 15 or more crystals' measurements, r²SCAN's and HSE06's highest frequency was typically 2 or 3% off, more if soft. Our DFT code gives the force constants, or VASP the forces on displaced atoms, from which our own scripts take them. The scripts impose the crystal's symmetry and the acoustic sum rule, and find the modes."}, "notes": ["Our DFT code calculated the vibrations at Γ by perturbation theory in HSE06, for the relaxed crystal."], "values": {"lowest_optical_vibration_at_Γ_in_cm⁻¹": 131, "highest_vibration_at_Γ_without_the_longitudinal_shift_in_cm⁻¹": 131}, "structure": {"cell": {"a": 6.344}, "sites": [["K", "4a", 0, 0, 0], ["Cl", "4b", 0.5, 0.5, 0.5]], "relaxed_in": "HSE06", "starting_structure": "a measured one from the Crystallography Open Database"}, "notes_on_the_results": {"notes": ["Optical vibrations at Γ in cm⁻¹: 131 (×3). Its kinetic energy is 52% Cl and 48% K. In a polar crystal these are the transverse frequencies.", "Each element's frequency in cm⁻¹, if one of its atoms moved in every primitive cell, all in step, with the other atoms held, as a root mean square over sites and directions: K 90 and Cl 95. The root mean square of all the frequencies at Γ, with the three acoustic ones as zero, is 93 cm⁻¹."]}, "run_times": {"this_calculation": ["Our DFT code, HSE06 DFPT Γ-point phonons with their ground state (2 atoms, 5×5×5 k-mesh): 11 s on 16 vCPUs (Intel Xeon)."]}}